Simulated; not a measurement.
{"material": "amorphous SiO₂/largely crystalline HfO₂ with an oxide layer of Dy, at 3.6×10¹⁴ cations/cm²", "family": "thinner and thicker dipole layers between amorphous silica and largely crystalline hafnia", "design": {"dopant": "Dy", "codopant": null, "share": 50, "cations": 4}, "added_cations_1e14_per_cm2": {"Dy": 3.63}, "method": "Learned potentials made this structure. NEP89 quenched the two films, and PET-MAD relaxed them, and then, with every mass set to 25 u, melted the middle of the stack at 5000 K, held it at 3200 K for 4.5 ps, cooled it to 1400 K in 9 ps and then to 100 K, and relaxed it. r²SCAN in our DFT code at 500 eV (PAW, Γ point, dipole correction) then relaxed it for up to 12 steps, towards 0.12 eV/Å. Atoms tagged 0 stayed where the potentials put them, and those tagged 2 moved as one body. The undoped stacks' and crystalline oxides' values were calculated beforehand in our DFT code, with the same PAW files. A threshold shift is the vacuum step of a blank, which is the same stack with a layer of HfO₂, less this stack's. The learned potential is poor for open 4f shells, so it melted Y in place of Dy, and only the DFT relaxation tells the two apart. There Dy is trivalent, with its 4f electrons held in the core, so their levels are left out of the gap. The blank's layer has as many cations as this one. What HSE06 adds to the blank is taken from a blank with eight. No cell was tested for whether bonds still join the silica to the hafnia.", "check_against_measurements": "At this dose the method failed its check. With La, Al and Y, mean shifts from the blank were 0.165 V off, where predicting no shift gives 0.166, though the three came out in the measured order. From the stack with no layer, which wasn't the check's zero, they were 0.05 V off. The measured values were interpolated or scaled from other doses, and the other elements and quantities are unchecked at this one. Measured with Dy alone, in other stacks: about −0.25 V from a 1 nm cap, of which an unknown share reached the interface (Van Elshocht et al., Journal of Vacuum Science and Technology B 27, 209, 2009).", "limits": "There is no silicon channel, gate metal or fixed charge, and the layer was put at the interface by hand. The potentials have no explicit long-range electrostatics. PET-MAD's energies favour large dipoles more than r²SCAN's do, so it probably exaggerates differences between layers. The slab's free faces can set its gap. The melt's height is fixed by an assumed volume for each oxide, which the added thickness mostly repeats.", "note": "This is one small glass. Its step scatters from glass to glass by 0.6 to 1.2 V, depending on the layer, so only the mean of many is a prediction. A state's shares are as our DFT code divides it among the atoms, and another division would give other shares.", "caution": "Some of these results are doubtful; see the notes after them.", "zero_of_the_shifts": "The blank only adds HfO₂ to HfO₂, which should shift nothing, yet its vacuum step lies 0.21 ± 0.05 V from that of the stack with no layer, for an unknown cause. So the zero of these shifts is unsure by about that much, and those from the blank were mostly more negative than the measured ones. This layer's mean shift is negative from the blank and positive from the stack with no layer, so the calculation doesn't show which way it moves a threshold.", "threshold_shift_of_all_cells_V": {"mean": -0.096, "standard_error": 0.072, "cells": 127, "mean_from_the_stack_with_no_layer": 0.116}, "r2SCAN": {"vacuum_step_hafnia_less_silica_eV": -2.279, "slab_gap_eV": 3.855, "highest_filled_state_shares": {"O": 0.95, "Si": 0.03, "Hf": 0.0, "Dy": 0.02}, "lowest_empty_state_shares": {"O": 0.4, "Si": 0.0, "Hf": 0.6, "Dy": 0.0}, "threshold_shift_V": 1.359, "largest_force_left_eV_per_angstrom": 1.221, "dopants": {"Dy": {"effective_coordination_number": 4.95, "oxygen_bond_angstrom": 2.248, "share_of_its_oxygens_on_Si": 0.47, "share_of_its_oxygens_on_Hf": 0.53}}, "Si_O_Si_bridges": 44, "oxygens_on_one_Si": 9, "O_O_bonds": 0}, "structure_from_the_learned_potentials": {"cell_angstrom": [10.5, 10.5, 28.0], "elements": "O Si O Si O O O O O O Si O Si O O O O Si O Si O O O Si O O Si O O O O Si Si Si O O Si O Si O O O O O O O Si Si Si O Si O Si Si O Si O O O O Si O Si Si O O O O O O Si O O Hf O O Hf Hf Hf Hf O Hf O O Hf O Hf Hf Hf Hf O Hf O O O Hf O O Hf Hf O O O O O O O O O O O Hf Hf O O O O O Hf O Hf Hf O Hf Hf O O O Hf O O O O O O O Hf O O O O O O O O Dy O O O Dy O Dy Dy O", "tags": "0111001110100100101001000110011000001110001100011101000001111011111110112112122221121222211112211221122221221212112122212112111222211211111212111111111111", "positions_angstrom": [[3.092, 1.121, 7.692], [9.531, 8.686, 11.556], [3.833, 1.809, 10.69], [5.89, 9.589, 10.918], [2.183, 6.984, 5.9], [3.866, 6.94, 7.941], [1.577, 1.964, 9.925], [9.746, 8.244, 9.98], [2.574, 0.017, 11.881], [9.058, 6.115, 8.61], [2.837, 9.459, 10.62], [5.565, 9.463, 7.533], [1.804, 0.98, 8.657], [0.461, 6.132, 10.708], [3.583, 2.873, 5.878], [0.832, 9.074, 6.539], [8.902, 10.236, 11.574], [8.568, 6.41, 7.099], [2.026, 10.001, 9.348], [7.041, 9.083, 8.095], [3.903, 4.361, 8.175], [9.261, 9.917, 14.406], [1.005, 6.893, 8.212], [4.42, 4.039, 6.66], [9.868, 6.897, 6.21], [6.446, 5.986, 12.22], [9.465, 1.328, 11.744], [9.535, 0.22, 5.531], [8.294, 2.97, 8.16], [0.543, 1.314, 12.123], [4.427, 9.419, 10.324], [8.001, 0.454, 6.064], [0.483, 0.132, 6.266], [3.167, 1.306, 6.087], [6.786, 10.088, 5.326], [8.024, 4.979, 6.477], [1.987, 6.438, 11.258], [6.415, 2.161, 9.675], [5.367, 2.087, 10.915], [7.524, 7.674, 7.341], [7.779, 2.079, 5.885], [0.487, 0.898, 7.712], [6.915, 9.143, 9.729], [0.369, 8.714, 12.4], [7.997, 10.326, 7.593], [5.934, 3.531, 6.867], [3.774, 6.914, 6.297], [7.881, 2.91, 9.7], [2.259, 1.68, 11.434], [1.928, 8.449, 15.12], [7.532, 3.424, 6.809], [2.345, 6.102, 12.77], [3.947, 5.738, 9.048], [5.308, 9.598, 5.936], [4.627, 8.132, 5.585], [0.841, 7.464, 6.688], [4.285, 0.281, 5.519], [9.095, 2.108, 10.38], [5.986, 0.637, 11.6], [8.452, 7.703, 12.298], [6.974, 7.377, 12.901], [4.343, 5.45, 5.833], [10.32, 6.827, 9.388], [6.226, 4.915, 11.028], [7.624, 4.363, 10.394], [1.565, 4.694, 15.144], [2.579, 2.67, 12.712], [2.854, 5.586, 10.185], [6.161, 8.748, 12.298], [1.712, 0.873, 5.454], [9.327, 9.317, 15.861], [8.532, 1.872, 12.926], [3.696, 3.076, 20.668], [6.346, 8.193, 17.299], [2.588, 1.362, 19.02], [8.896, 8.322, 22.622], [1.296, 8.39, 17.094], [10.193, 3.071, 22.25], [2.282, 8.324, 21.149], [4.945, 3.072, 22.252], [6.416, 10.072, 20.86], [6.6, 1.149, 16.988], [7.989, 9.784, 16.786], [8.945, 6.57, 20.664], [9.249, 10.068, 18.652], [8.896, 1.324, 22.622], [10.193, 6.571, 22.25], [10.194, 10.07, 22.251], [7.53, 1.321, 21.146], [1.333, 4.654, 17.171], [2.562, 8.286, 18.927], [3.904, 3.127, 18.626], [1.724, 1.463, 15.2], [8.945, 10.07, 20.665], [3.647, 8.324, 22.625], [2.717, 3.167, 14.605], [5.351, 9.942, 17.032], [3.646, 4.828, 22.626], [2.28, 4.824, 21.15], [3.808, 6.576, 18.46], [8.014, 4.795, 19.098], [0.837, 4.822, 22.672], [3.646, 1.325, 22.625], [8.896, 4.823, 22.623], [1.168, 6.573, 20.861], [2.502, 4.801, 18.984], [8.947, 3.072, 20.664], [6.09, 8.321, 22.67], [4.851, 6.917, 16.639], [6.418, 3.071, 20.861], [10.34, 1.228, 18.769], [4.944, 10.071, 22.251], [1.311, 1.362, 17.27], [7.704, 8.425, 18.988], [6.089, 1.321, 22.673], [6.346, 1.249, 15.102], [1.167, 3.072, 20.863], [1.168, 10.074, 20.862], [7.531, 4.821, 21.147], [7.798, 1.224, 18.873], [2.28, 1.323, 21.151], [8.91, 6.659, 18.536], [0.014, 3.068, 17.156], [7.53, 8.322, 21.147], [3.934, 10.055, 18.534], [2.698, 3.016, 16.99], [4.973, 4.758, 18.146], [3.696, 10.073, 20.667], [4.944, 6.571, 22.25], [6.417, 6.571, 20.86], [3.696, 6.574, 20.666], [7.425, 3.072, 17.024], [9.865, 7.851, 16.201], [0.838, 8.322, 22.674], [4.294, 4.431, 15.002], [10.47, 10.212, 16.717], [8.887, 3.05, 18.447], [7.498, 6.526, 17.113], [2.271, 6.539, 17.005], [0.838, 1.321, 22.674], [2.465, 10.104, 17.205], [6.089, 4.82, 22.672], [5.054, 1.554, 18.261], [5.057, 8.2, 18.847], [2.436, 7.97, 10.954], [7.343, 0.276, 13.514], [10.32, 8.357, 18.675], [5.534, 3.543, 11.661], [6.716, 7.35, 14.474], [6.092, 5.028, 16.222], [10.345, 5.473, 18.068], [2.99, 6.493, 14.737], [1.128, 10.106, 13.753], [5.386, 5.686, 9.855]]}, "structure_after_r2SCAN": {"cell_angstrom": [10.5, 10.5, 28.0], "elements": "O Si O Si O O O O O O Si O Si O O O O Si O Si O O O Si O O Si O O O O Si Si Si O O Si O Si O O O O O O O Si Si Si O Si O Si Si O Si O O O O Si O Si Si O O O O O O Si O O Hf O O Hf Hf Hf Hf O Hf O O Hf O Hf Hf Hf Hf O Hf O O O Hf O O Hf Hf O O O O O O O O O O O Hf Hf O O O O O Hf O Hf Hf O Hf Hf O O O Hf O O O O O O O Hf O O O O O O O O Dy O O O Dy O Dy Dy O", "tags": "0111001110100100101001000110011000001110001100011101000001111011111110112112122221121222211112211221122221221212112122212112111222211211111212111111111111", "positions_angstrom": [[3.092, 1.121, 7.692], [9.47, 8.67, 11.421], [3.817, 1.722, 10.656], [5.846, 9.597, 10.837], [2.183, 6.984, 5.9], [3.866, 6.94, 7.941], [1.559, 1.957, 9.912], [9.689, 8.26, 9.854], [2.581, -0.098, 11.836], [9.058, 6.115, 8.61], [2.832, 9.393, 10.538], [5.565, 9.463, 7.533], [1.804, 0.98, 8.657], [0.406, 6.129, 10.673], [3.583, 2.873, 5.878], [0.832, 9.074, 6.539], [8.867, 10.215, 11.483], [8.568, 6.41, 7.099], [1.992, 9.981, 9.316], [7.041, 9.083, 8.095], [3.903, 4.361, 8.175], [9.284, 9.722, 14.17], [1.005, 6.893, 8.212], [4.42, 4.039, 6.66], [9.868, 6.897, 6.21], [6.38, 5.969, 12.338], [9.46, 1.286, 11.724], [9.535, 0.22, 5.531], [8.294, 2.97, 8.16], [0.538, 1.169, 12.053], [4.412, 9.398, 10.209], [8.001, 0.454, 6.064], [0.483, 0.132, 6.266], [3.167, 1.306, 6.087], [6.786, 10.088, 5.326], [8.024, 4.979, 6.477], [1.948, 6.384, 11.169], [6.39, 2.195, 9.661], [5.33, 2.079, 10.883], [7.524, 7.674, 7.341], [7.779, 2.079, 5.885], [0.487, 0.898, 7.712], [6.92, 9.124, 9.722], [0.329, 8.562, 12.204], [7.997, 10.326, 7.593], [5.934, 3.531, 6.867], [3.774, 6.914, 6.297], [7.859, 2.937, 9.701], [2.216, 1.563, 11.39], [1.805, 8.018, 14.972], [7.532, 3.424, 6.809], [2.324, 6.0, 12.651], [3.947, 5.738, 9.048], [5.308, 9.598, 5.936], [4.627, 8.132, 5.585], [0.841, 7.464, 6.688], [4.285, 0.281, 5.519], [9.058, 2.147, 10.42], [5.976, 0.618, 11.544], [8.368, 7.699, 12.173], [6.921, 7.433, 12.829], [4.343, 5.45, 5.833], [10.308, 6.832, 9.347], [6.175, 4.915, 11.077], [7.573, 4.382, 10.427], [1.556, 4.317, 14.99], [2.549, 2.54, 12.643], [2.784, 5.515, 10.098], [6.064, 8.731, 12.216], [1.712, 0.873, 5.454], [9.248, 9.024, 15.583], [8.55, 1.779, 12.954], [3.601, 2.6, 20.412], [6.237, 7.666, 16.494], [2.423, 0.958, 18.802], [8.801, 7.846, 22.367], [1.149, 7.891, 16.917], [10.098, 2.595, 21.995], [2.187, 7.847, 20.894], [4.85, 2.595, 21.996], [6.322, 9.595, 20.604], [6.434, 0.626, 16.783], [7.879, 9.498, 16.451], [8.85, 6.094, 20.409], [9.083, 9.551, 18.383], [8.801, 0.848, 22.366], [10.098, 6.094, 21.994], [10.099, 9.594, 21.996], [7.435, 0.845, 20.891], [1.245, 4.28, 16.989], [2.503, 7.787, 18.726], [3.779, 2.615, 18.395], [1.599, 1.044, 15.054], [8.85, 9.594, 20.409], [3.552, 7.848, 22.37], [2.679, 2.752, 14.553], [5.212, 9.455, 16.675], [3.552, 4.352, 22.371], [2.186, 4.348, 20.895], [3.804, 6.108, 18.201], [8.046, 4.323, 18.813], [0.742, 4.345, 22.417], [3.552, 0.848, 22.369], [8.802, 4.347, 22.368], [1.073, 6.097, 20.606], [2.396, 4.316, 18.76], [8.852, 2.596, 20.408], [5.995, 7.844, 22.415], [4.791, 6.352, 16.126], [6.323, 2.595, 20.606], [10.142, 0.782, 18.53], [4.849, 9.594, 21.996], [1.182, 0.921, 17.104], [7.622, 7.999, 18.666], [5.994, 0.845, 22.418], [6.117, 1.002, 14.938], [1.073, 2.596, 20.608], [1.073, 9.597, 20.607], [7.436, 4.345, 20.891], [7.613, 0.727, 18.687], [2.185, 0.847, 20.895], [8.707, 6.235, 18.268], [-0.071, 2.74, 17.107], [7.435, 7.846, 20.892], [3.877, 9.483, 18.26], [2.603, 2.554, 16.778], [4.886, 4.265, 17.95], [3.601, 9.596, 20.411], [4.849, 6.094, 21.995], [6.322, 6.095, 20.604], [3.602, 6.098, 20.411], [7.318, 2.538, 16.839], [9.644, 7.528, 15.954], [0.744, 7.846, 22.419], [4.291, 3.893, 14.886], [10.388, 9.798, 16.519], [8.76, 2.46, 18.255], [7.339, 5.99, 16.792], [2.31, 6.126, 16.801], [0.744, 0.845, 22.419], [2.323, 9.627, 17.056], [5.994, 4.344, 22.417], [4.905, 1.001, 18.08], [5.003, 7.676, 18.339], [2.474, 7.894, 10.866], [7.331, 0.164, 13.409], [10.24, 7.961, 18.496], [5.478, 3.53, 11.662], [6.762, 7.688, 14.441], [6.06, 4.283, 16.101], [10.378, 5.527, 17.539], [2.967, 6.089, 14.627], [1.175, 9.782, 13.651], [5.343, 5.734, 9.937]]}, "notes_on_the_results": {"known_limit": "Where our DFT code holds a lanthanide's 4f shell in the core, it uses pslibrary's PAW files with an added f projector. That projector was set by agreement with VASP, so a repeat in VASP isn't wholly independent. "}, "run_times": ["melt and quench of 2 cells with the learned potential PET-MAD, 64 runs (154 atoms): 2,453 to 8,651 s each on 4 vCPUs (AMD EPYC, Intel Xeon).", "r²SCAN relaxation in our DFT code, 128 runs (154 atoms): 119 to 1,497 s each on 16 vCPUs (AMD EPYC, Intel Xeon).", "HSE06 single point in our DFT code, 4 runs (154 atoms): 420 to 805 s each on 16 vCPUs (AMD EPYC, Intel Xeon)."]}